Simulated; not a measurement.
{"formula": "Ba3PuZr2O9", "space_group": "P-3m1", "property": "effective masses", "method": {"name": "r²SCAN without spin–orbit coupling or phonons, as the bare bands' conductivity masses, averaged over each edge's carriers at 300 K", "program": "The DFT code and BoltzTraP2 26.3.1"}, "notes": ["A carrier's mass is the harmonic mean over directions.", "The distance to the next band is the least at one k-point, among the states within 0.1 eV of the edge.", "The masses are averaged over magnetic domains.", "The moments are held in their order, which a real crystal may have lost at 300 K. Another order, even of nearly the same energy, can halve or double a heavy mass.", "Values are capped at 50 mₑ. A heavier mass is only rough, and the interpolation's noise can make it far too light.", "In reality an actinide's 5f bands are much changed by spin–orbit coupling and by correlation, which are left out, so the figures for any edge that is made of them are only a rough guide.", "The remaining notes are on the crystal's structure and ground state.", "A partly filled 5f shell has several states in r²SCAN, and a calculation can end in one that is up to 0.1 eV per atom above the lowest, with another gap and another ranking of the magnetic orders.", "r²SCAN puts the filled 5f levels of plutonium too high and the empty ones too low, so the real gap may be much wider than r²SCAN's, as it was by 1.5 to 2 eV in our tests of three dioxides.", "r²SCAN can choose the wrong magnetic order, or give one to a crystal that really has none."], "caution": "Some of these results are doubtful; see the notes after them.", "values": {"electron_mass_mₑ": "over 50", "electron_masses_by_direction_mₑ": {"in the ab plane": "over 50", "along c": 44}, "electron_density_of_states_mass_mₑ": 16, "effective_density_of_conduction_states_at_300_K_per_cm3": 1.7e+21, "distance_to_the_next_conduction_band_of_its_spin_eV": 0.45, "hole_mass_mₑ": "over 50", "hole_masses_by_direction_mₑ": {"in the ab plane": "over 50", "along c": "over 50"}, "hole_density_of_states_mass_mₑ": 16, "effective_density_of_valence_states_at_300_K_per_cm3": 1.6e+21, "distance_to_the_next_valence_band_of_its_spin_eV": 0.12}, "structure": {"cell": {"a": 6.029, "c": 7.433}, "sites": [["Ba", "1a", 0, 0, 0], ["Ba", "2d", "1/3", "2/3", 0.3261], ["Pu", "1b", 0, 0, 0.5], ["Zr", "2d", "1/3", "2/3", 0.8385], ["O", "3e", 0.5, 0, 0], ["O", "6i", 0.1704, 0.8296, 0.6758]], "relaxed_in": "r²SCAN", "starting_structure": "a calculated one from the Alexandria database"}, "ground_state": {"method": "r²SCAN", "program": "dft", "energy_above_hull_meV_per_atom": 17, "magnetic_order": "antiferromagnetic"}, "notes_on_the_results": {"notes": ["Electrons: 63 mₑ in the ab plane and 44.2 along c, with a harmonic mean of 55. Their density-of-states mass, with all bands and valleys, is 16.4 mₑ. At the edge's own wavevector, the next band of its spin lies 0.48 eV higher. Among the states within 0.1 eV of the edge, that vertical distance falls to about 0.45 eV.", "Holes: 130 mₑ in the ab plane and 54 along c, with a harmonic mean of 87. Their density-of-states mass, with all bands and valleys, is 16.1 mₑ. At the edge's own wavevector, the next band of its spin lies 0.17 eV lower. Among the states within 0.1 eV of the edge, that vertical distance falls to about 0.12 eV.", "The gap of these bands, 1.33 eV, is well under HSE06's, 3.74, so their edges may be other states than the real ones, or have other shapes.", "The magnetic cell is twice as large as the crystal's primitive cell. That folds the bands, so the next band can be the same one, brought from another wavevector.", "The remaining notes are on the crystal's structure and ground state.", "The ground state's moments on plutonium are the spins alone, without the orbital moments that spin–orbit coupling brings. The real moments on plutonium, and their order, may be quite different, or they may vanish."], "on_the_method": {"known_error": "We have no test on magnets or on bands as narrow as its electrons' and holes', whose masses depend strongly on the functional, and whose real carriers often hop as small polarons."}}, "run_times": {"this_property": ["r²SCAN single point with band energies, 4 runs (30 atoms, 72 k-points, spin-polarised): from 2.5 min (bands at 39 k-points) to 16 min (bands at 320 k-points) on 16 vCPUs, summing to 28 min.", "BoltzTraP2, band interpolation and Boltzmann transport (30 atoms, 12 bands, 54 irreducible k-points): 3 s on 4 vCPUs (AMD EPYC).", "Together these used 7.4 vCPU-hours."]}}